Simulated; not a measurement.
{"formula": "Ge5TeSe4", "space_group": "C2/m", "property": "relaxed structure and formation energy", "method": {"name": "r²SCAN", "program": "dft", "known_error": "On compounds other than oxides and halides in our tests, it missed measured formation enthalpies by 0.06 eV per atom and volumes by 1.6% on average. Its competing phases and elements may have used any of our builds. Put on one zero, their energies agreed within 0.13 meV per atom in nine of ten, but about one magnetic run in fifty ended in another state."}, "notes": ["A learned potential took the relaxation's first steps, and DFT finished it. No distortion of lower symmetry was looked for, except any that an order of spins or orbitals brings, so the crystal may be unstable against one.", "The values with spin–orbit coupling rest on a further run, with no atom moved. All the others leave it out.", "The hull is built from a list of measured and predicted phases of these elements, in the same method. Most of those were relaxed by a learned potential and then loosely by DFT, which in a few left the potential's cell as it was.", "A label such as Ge1 counts that element's sites, in the structure's order.", "The formation energy is relative to diamond Ge, trigonal Te and trigonal Se.", "Our list of phases has no other structure of this formula, so none was compared."], "caution": "Some of these results are doubtful; see the notes after them.", "structure": {"cell": {"a": 13.344, "b": 4.028, "c": 9.889, "beta": 119.41}, "sites": [["Ge", "2a", 0, 0, 0], ["Ge", "4i", 0.2057, 0, 0.8047], ["Ge", "4i", 0.4012, 0, 0.6166], ["Te", "2c", 0, 0, 0.5], ["Se", "4i", 0.2017, 0, 0.2914], ["Se", "4i", 0.406, 0, 0.1058]], "relaxed_in": "r²SCAN", "before_relaxation": {"source": "a calculated one from the Alexandria database", "space_group": "C2/m", "cell": {"a": 13.444, "b": 4.057, "c": 9.933, "beta": 119.49}, "sites": [["Ge", "2a", 0, 0, 0], ["Ge", "4i", 0.2049, 0, 0.8073], ["Ge", "4i", 0.3977, 0, 0.6115], ["Te", "2c", 0, 0, 0.5], ["Se", "4i", 0.2027, 0, 0.2938], ["Se", "4i", 0.4051, 0, 0.1048]]}}, "values": {"formation_energy_eV_per_atom": -0.099, "energy_above_hull_meV_per_atom": 104, "cohesive_energy_eV_per_atom": 3.28, "band_gap_eV": 0.18, "gap_is_direct": true, "least_direct_gap_eV": 0.18, "density_g_per_cm3": 5.78, "volume_Å3_per_atom": 23.15, "magnetic_order": "none", "formation_energy_with_spin_orbit_eV_per_atom": -0.096, "band_gap_with_spin_orbit_eV": 0.12, "least_direct_gap_with_spin_orbit_eV": 0.12, "dimensions_of_bonding": 3, "is_polar": false, "nearest_neighbours_Å": {"Ge–Se": 2.69, "Ge–Te": 2.91}, "neighbours": {"Ge1": "6 Se (2 at 2.82 and 4 at 2.83 Å) [GeSe₆ octahedron]", "Ge2": "5 Se (2 at 2.76, 1 at 2.86 and 2 at 2.89 Å) and 1 Te at 2.91 Å [GeSe₅Te octahedron, angles 87 to 94°]", "Ge3": "4 Se (1 at 2.69, 2 at 2.83 and 1 at 3.00 Å) and 2 Te at 2.94 Å [GeSe₄Te₂ octahedron, uneven bonds, angles 85 to 93°]", "Te": "6 Ge (2 at 2.91 and 4 at 2.94 Å)", "Se1": "6 Ge at 2.76 to 3.00 Å", "Se2": "6 Ge at 2.69 to 2.89 Å"}, "shortest_distances_of_other_pairs_Å": {"Ge–Ge": 3.88}, "lowest_mixture_of_other_formulas": [{"formula": "GeSe2", "space_group": "P2_1/c", "share_of_atoms": 0.6, "formation_energy_eV_per_atom": -0.317, "structure_is_from": "the Materials Project"}, {"formula": "GeTe", "space_group": "R-3m", "share_of_atoms": 0.2, "formation_energy_eV_per_atom": -0.066, "structure_is_from": "Alexandria"}, {"formula": "Ge", "share_of_atoms": 0.2}], "energy_above_that_mixture_meV_per_atom": 104}, "notes_on_the_results": {"notes": ["With a gap as narrow as this crystal's, r²SCAN can put the wrong valley lowest, as it does in Ge.", "Through its 6 Se, Ge1 shares edges with 12 Ge, and corners with 6 Ge (Ge–Se–Ge 174 to 176°). Through its 1 Te and 5 Se, Ge2 shares edges with 12 Ge, and corners with 6 Ge (Ge–Se/Te–Ge 176 to 180°). Through its 2 Te and 4 Se, Ge3 shares edges with 12 Ge, and corners with 6 Ge (Ge–Se/Te–Ge 174 to 180°).", "No moments survive from a start with parallel spins.", "The band gap is direct, at the zone-boundary point k = (1, 0, −0.5). Here k is in the reciprocal axes of the conventional cell.", "Spin–orbit coupling changes the gap by at most a third, and on average narrows the direct gaps by under a third of the least one, so the bands are taken not to be inverted by it.", "In r²SCAN, a gap as narrow as this crystal's is often half the real one, or less."]}, "run_times": {"relaxation_and_ground_state": ["The learned potential PET-MAD, first guess at the structure, which DFT may not use (10 atoms): 14 s on 4 vCPUs (Intel Xeon).", "r²SCAN single point, 5 runs (10 atoms): from 9 s (54 k-points) to 32 s (189 k-points) on 4 vCPUs, summing to 83 s.", "r²SCAN relaxation (10 atoms, 108 k-points, 5 steps): 10 s on 16 vCPUs (AMD EPYC).", "r²SCAN single point with band energies (10 atoms, 108 k-points, bands at 180 k-points): 11 s on 16 vCPUs (AMD EPYC).", "r²SCAN single point with band energies, 2 runs (10 atoms, 108 k-points): 17 s (bands at 54 k-points) and 27 s (bands at 16 k-points) on 4 vCPUs.", "r²SCAN+SOC single point with band energies, 2 runs (10 atoms, 54 k-points): 11 s (bands at 8 k-points) and 13 s (with a search for the band edges over many further k-points) on 16 vCPUs (AMD EPYC).", "Together these used 21 vCPU-minutes."]}}